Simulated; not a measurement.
{"formula": "CrNbSe4", "space_group": "P-6m2", "property": "relaxed structure and formation energy", "method": {"name": "r²SCAN+rVV10", "program": "dft", "known_error": "On layered crystals in our tests, it missed measured formation enthalpies by 0.08 eV per atom and volumes by 1.9% on average. Its competing phases and elements may have used any of our builds. Put on one zero, their energies agreed within 0.13 meV per atom in nine of ten, but about one magnetic run in fifty ended in another state."}, "notes": ["A learned potential took the relaxation's first steps, and DFT finished it. No distortion of lower symmetry was looked for, except any that an order of spins or orbitals brings, so the crystal may be unstable against one.", "The hull is built from a list of measured and predicted phases of these elements, in the same method. Most of those were relaxed by a learned potential and then loosely by DFT, which in a few left the potential's cell as it was.", "In our tests the cohesive energies of 22 transition metals missed by 0.4 eV per atom on average, and a compound carries its elements' errors in proportion.", "The states at the Fermi level are averaged over about 0.1 eV.", "A label such as Se1 counts that element's sites, in the structure's order.", "Through its 6 Se, Cr shares edges with 6 Cr. Through its 6 Se, Nb shares edges with 6 Nb.", "The formation energy is relative to antiferromagnetic bcc Cr, bcc Nb and trigonal Se.", "Our list of phases has no other structure of this formula, so none was compared.", "Without a U, r²SCAN+rVV10 can turn an insulating sulfide or selenide with moments into a metal, as r²SCAN did GaV₄S₈ in our tests, though most such metals had no gap in HSE06 either.", "r²SCAN+rVV10 can give a metal moments that are too large, or that the real one lacks, and can choose the wrong order."], "structure": {"cell": {"a": 3.419, "c": 12.787}, "sites": [["Cr", "1a", 0, 0, 0], ["Nb", "1d", "1/3", "2/3", 0.5], ["Se", "2g", 0, 0, 0.3682], ["Se", "2h", "1/3", "2/3", 0.12]], "relaxed_in": "r²SCAN+rVV10", "before_relaxation": {"source": "a calculated one from the Open Quantum Materials Database", "space_group": "P-6m2", "cell": {"a": 3.345, "c": 13.067}, "sites": [["Cr", "1a", 0, 0, 0], ["Nb", "1d", "1/3", "2/3", 0.5], ["Se", "2g", 0, 0, 0.3673], ["Se", "2h", "1/3", "2/3", 0.1172]]}}, "values": {"formation_energy_eV_per_atom": -0.755, "energy_above_hull_meV_per_atom": 112, "cohesive_energy_eV_per_atom": 4.31, "band_gap_eV": 0.0, "states_at_fermi_level_per_eV_per_atom": 0.29, "unenhanced_sommerfeld_coefficient_mJ_per_K2_per_mol_of_atoms": 0.69, "density_g_per_cm3": 5.91, "volume_Å3_per_atom": 21.57, "magnetic_order": "antiferromagnetic", "kind_of_order_is_decided_in_this_method": true, "net_moment_μB_per_formula_unit": 0.0, "dimensions_of_bonding": 2, "is_polar": false, "nearest_neighbours_Å": {"Cr–Se": 2.5, "Nb–Se": 2.6}, "neighbours": {"Cr": "6 Se at 2.50 Å [CrSe₆ trigonal prism]", "Nb": "6 Se at 2.60 Å and 6 Nb at 3.42 Å [NbSe₆ trigonal prism]", "Se1": "3 Nb at 2.60 Å", "Se2": "3 Cr at 2.50 Å"}, "shortest_distances_of_other_pairs_Å": {"Cr–Cr": 3.42}, "lowest_mixture_of_other_formulas": [{"formula": "Cr2Se3", "space_group": "R-3", "share_of_atoms": 0.417, "formation_energy_eV_per_atom": -0.834, "structure_is_from": "the Materials Project"}, {"formula": "NbSe3", "space_group": "P2_1/m", "share_of_atoms": 0.333, "formation_energy_eV_per_atom": -0.801, "structure_is_from": "the Materials Project"}, {"formula": "NbSe2", "space_group": "P6_3/mmc", "share_of_atoms": 0.25, "formation_energy_eV_per_atom": -1.009, "structure_is_from": "the Materials Project"}], "energy_above_that_mixture_meV_per_atom": 112}, "notes_on_the_results": {"notes": ["The strongest bonds, judged by their lengths, form layers, and the shortest contact between those is Se–Se at 3.74 Å.", "In its magnetic order, a distortion shifts atoms by up to 0.03 Å, which is averaged out in the structure that is given. Before that averaging, half of Cr has 6 Se (4 at 2.50 and 2 at 2.52 Å) and half has 6 Se (2 at 2.49 and 4 at 2.50 Å).", "Its electrons could fill whole bands, but these overlap the next by at least 0.75 eV."]}, "run_times": {"relaxation_and_ground_state": ["The learned potential PET-OMat, first guess at the structure, which DFT may not use (6 atoms): 14 s on 4 vCPUs (AMD EPYC).", "r²SCAN+rVV10 single point, 11 runs (6 atoms): from 10 s (300 k-points, light settings) to 28 s (576 k-points, spin-polarised, light settings) on 4 vCPUs, summing to 3.4 min.", "r²SCAN+rVV10 single point, 14 runs (spin-polarised, light settings): from 6 s (12 atoms, 64 k-points) to 71 s (24 atoms, 144 k-points) on 16 vCPUs, summing to 7.5 min.", "r²SCAN+rVV10 relaxation, 11 runs (spin-polarised): from 6 s (6 atoms, 363 k-points, 2 steps) to 4.7 min (24 atoms, 400 k-points, 4 steps) on 16 vCPUs (AMD EPYC), summing to 21 min.", "r²SCAN+rVV10 single point with band energies (24 atoms, 400 k-points, bands at 138 k-points, spin-polarised): 4.8 min on 16 vCPUs (AMD EPYC).", "Together these used 9.2 vCPU-hours."]}}